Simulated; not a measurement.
{"formula": "Ba3Y2O6", "space_group": "I4/mmm", "property": "Raman spectrum", "method": {"name": "harmonic modes at Γ, from force constants, Born charges and Raman tensors by perturbation theory in r²SCAN, with Placzek's formula for a powder's areas at 532 nm and 300 K, off resonance", "program": "The DFT code, with our own scripts for the modes, their symmetries and their areas", "known_error": "In our tests on 40 insulators, half of 110 measured Raman lines were met within 1.4%, and nine in ten within 7%; the line of largest area was the one that is measured strongest in 8 of 10 crystals (whose spectra we took from memory), and no efficiency was set against a measured one."}, "notes": ["Strongest means of largest area. Widths aren't calculated, and a narrow line may stand taller.", "Only a few kinds of bond are examined in naming a mode's motion, so it may also stretch others.", "Wavevectors q are in the reciprocal axes of the conventional cell.", "The remaining notes are on the crystal's structure and ground state.", "The gap in r²SCAN is typically 20 to 30% too narrow, by our tests."], "caution": "Some of these results are doubtful; see the notes after them.", "values": {"lines_allowed_by_symmetry": 10, "strongest_line_cm-1": 571, "strongest_line_percent_of_area": 30, "strongest_line_efficiency_1e-9_per_cm_per_sr": 77, "total_efficiency_1e-9_per_cm_per_sr": 260, "lines": [{"frequency_cm-1": 41, "symmetry": "Eg", "area_percent_of_strongest": null, "kinetic_energy_and_motion": "Ba 87%"}, {"frequency_cm-1": 90, "symmetry": "Eg", "area_percent_of_strongest": 17, "kinetic_energy_and_motion": "Y 51%, O 49%"}, {"frequency_cm-1": 134, "symmetry": "A1g", "area_percent_of_strongest": 15, "kinetic_energy_and_motion": "Ba 85%"}, {"frequency_cm-1": 148, "symmetry": "A1g", "area_percent_of_strongest": 26, "kinetic_energy_and_motion": "Y 67%, O 18%"}, {"frequency_cm-1": 176, "symmetry": "Eg", "area_percent_of_strongest": 31, "kinetic_energy_and_motion": "O 70%, Y 17%"}, {"frequency_cm-1": 214, "symmetry": "B1g", "area_percent_of_strongest": "<1", "kinetic_energy_and_motion": "O 100%"}, {"frequency_cm-1": 250, "symmetry": "Eg", "area_percent_of_strongest": 7, "kinetic_energy_and_motion": "O 79%, Y 21%"}, {"frequency_cm-1": 371, "symmetry": "A1g", "area_percent_of_strongest": 80, "kinetic_energy_and_motion": "O 92%"}, {"frequency_cm-1": 464, "symmetry": "Eg", "area_percent_of_strongest": 54, "kinetic_energy_and_motion": "O 92%; stretches Y–O"}, {"frequency_cm-1": 571, "symmetry": "A1g", "area_percent_of_strongest": 100, "kinetic_energy_and_motion": "O 88%; stretches Y–O"}], "optical_modes_by_where_symmetry_allows_them": {"Raman": "4A1g + B1g + 5Eg", "infrared": "4A2u + 5Eu", "neither Raman nor infrared": "B2u"}, "mean_electronic_permittivity": 3.86}, "structure": {"cell": {"a": 4.374, "c": 21.475}, "sites": [["Ba", "2a", 0, 0, 0], ["Ba", "4e", 0, 0, 0.1828], ["Y", "4e", 0, 0, 0.3987], ["O", "4e", 0, 0, 0.3001], ["O", "8g", 0, 0.5, 0.0826]], "relaxed_in": "r²SCAN", "starting_structure": "a calculated one from the Materials Project"}, "ground_state": {"method": "r²SCAN", "program": "dft", "energy_above_hull_meV_per_atom": 48, "magnetic_order": "none"}, "notes_on_the_results": {"notes": ["Its lines under 50 cm⁻¹ aren't counted among the strongest, in the shares or in the efficiencies. They lie close to the laser's own line, and their areas go nearly as the inverse square of an unsure frequency. As calculated, and in percent of the strongest line above 50 cm⁻¹, the area is 212 at 41 cm⁻¹.", "The line at 371 cm⁻¹ is 80% as strong as the strongest, so the calculation's error could make them change places.", "In the vibration at 571 cm⁻¹, with the largest move of an atom taken as 0.1 Å, the first-order changes of length include −0.01 to +0.12 Å for Y–O (2.12 to 2.22 Å long, and changing most at 2.12) and −0.10 to +0.01 Å for Ba–O (2.52 to 2.82 Å long, and changing most at 2.52).", "For the three strongest lines above 50 cm⁻¹, the sites with at least 15% of the kinetic energy are: O1 (84%) in the A1g line at 571 cm⁻¹; O2 (84%) in the A1g line at 371 cm⁻¹; O2 (92%) in the Eg line at 464 cm⁻¹. An element's sites are numbered in the structure's order.", "With a least direct gap of only 3.00 eV in r²SCAN, the Raman strengths are rough, and in our test a gap of 1.2 eV gave ZnO the wrong strongest line. They grow fast as a gap narrows, so any error in the gap shows in them, and a laser of 2.33 eV that is near the real gap, or above it, gives other strengths, by resonance.", "Its harmonic spectrum, by frozen waves, has a mode of 83i cm⁻¹ at q = (1/2, 1/2, 0), so the crystal may distort at 0 K, and all of this is for the undistorted structure.", "The remaining notes are on the crystal's structure and ground state.", "Learned potentials relaxed some other structures of this formula and put them higher, and DFT didn't calculate them, so one may still be lower."]}, "run_times": {"this_property": ["r²SCAN DFPT Γ-point phonons, permittivity and Born charges with their ground state (11 atoms, 72 k-points, further k-points of its own for the field's response): 20 s on 16 vCPUs (AMD EPYC).", "r²SCAN DFPT Raman tensors and χ⁽²⁾ with their ground state (11 atoms, 64 k-points, further k-points of its own for the field's response): 41 s on 16 vCPUs (AMD EPYC).", "Together these used 16 vCPU-minutes."]}}